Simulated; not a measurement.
{"material": "amorphous Al₀.₇Si₀.₃O₁.₆₅ on Ge", "family": "amorphous insulators on silicon, germanium and other cubic channels", "design": {"channel": "Ge", "host": "Al", "guest": "Si", "share": 0.3, "nitrogen": 0}, "what": "one cell of amorphous Al₀.₇Si₀.₃O₁.₆₅", "formula": "Al32O76Si14", "method": "Quenched from the melt with the learned potential PET-MAD, which also gave the vibrations, and relaxed with its cell in r²SCAN (our DFT code). The gap with vibrations is from one snapshot, so its difference from the gap at rest is noisy. A gap is at Γ. It passes over one filled level for every 20 anions, and up to as many empty ones that are spread over fewer than ten atoms. Our DFT code is version 0.2.0, and VASP is version 6.6.1, in our patched build r10. PET-MAD gives forces in two ways, as the gradient of its energy and by a quicker direct prediction, which needn't agree with it. This cell was quenched with the gradient, and the glasses in the method's own check against measurements with the direct forces. The optical permittivity is from r²SCAN in VASP.", "check_against_measurements": {"summary": "This method failed its check, against internal photoemission from one group on 12 channels and photoemission from seven groups on silicon. Between channels, a change in the insulator's conduction edge over the channel's valence edge was 0.68 eV off (root mean square), where 0.5 was allowed and predicting no change gives 0.70. A change of insulator was 0.69 eV off for electrons, against 0.64, and 0.87 for holes, against 0.92. Without silica, both were about twice as far off as predicting no change. Against internal photoemission, the conduction edges of insulators other than silica lay 0.5 eV too low on silicon, on average, and 0.5 eV too high on germanium. Barriers for holes were 0.7 eV too high on average, and Al₂O₃'s and HfO₂'s on silicon 0.9 to 2.3 eV too high. Nine of the alloy channels weren't compared, SiGe among them. The channel's gap, which the barrier for electrons subtracts, is unchecked, as are the density, the permittivity and the bonds.", "properties": {}}, "caveats": ["By our own rule, a cell is partly crystallised if its cations' strongest Bragg peak is over half a perfect crystal's. Glassy ones have 0.15 to 0.4 of it, and some lie between.", "The hybrid's gaps of these glasses can miss those of real films by about 2 eV either way. Silica's is 9.9 eV against a measured 8.9 (Afanas'ev and Stesmans, 2000)."], "quench_ps": 14.1, "partly_crystallised": false, "density_g_cm3": 2.536, "optical_permittivity_zz": 2.393, "gap_ev": {"r2scan": 4.45, "hse06": 5.548, "dielectric_dependent_pbe0": 7.998, "dielectric_dependent_pbe0_with_vibrations": 7.659}, "cations": {"Al": {"anions_around": 4.156, "median_bond_angstrom": 1.778}, "Si": {"anions_around": 4.0, "median_bond_angstrom": 1.618}}, "largest_force_left_ev_angstrom": 0.02, "structure_from_learned_potential": {"lattice_angstrom": [[11.776, 0.0, 0.0], [0.0, 11.776, 0.0], [0.0, 0.0, 11.776]], "sites_fractional": [["O", 0.2786, 0.4544, 0.1216], ["O", 0.2098, 0.3904, 0.5677], ["O", 0.404, 0.4753, 0.4491], ["O", 0.623, 0.4394, 0.3072], ["Al", 0.553, 0.4891, 0.4339], ["O", 0.4858, 0.6961, 0.9881], ["Al", 0.1979, 0.2407, 0.6118], ["O", 0.7769, 0.0879, 0.8501], ["Al", 0.3683, 0.22, 0.7973], ["O", 0.5667, 0.8395, 0.5008], ["O", 0.6638, 0.7916, 0.3014], ["O", 0.5753, 0.5259, 0.8071], ["Al", 0.8331, 0.7815, 0.8761], ["O", 0.2602, 0.8724, 0.0662], ["Al", 0.3591, 0.656, 0.9356], ["O", 0.2472, 0.0661, 0.9348], ["Al", 0.576, 0.3296, 0.2124], ["Al", 0.3685, 0.3948, 0.5789], ["Al", 0.1605, 0.0604, 0.8112], ["Al", 0.4289, 0.8732, 0.5357], ["Si", 0.6148, 0.7276, 0.0143], ["O", 0.0197, 0.3844, 0.4453], ["Si", 0.9545, 0.3357, 0.7246], ["Al", 0.0646, 0.0815, 0.4172], ["O", 0.9945, 0.0308, 0.1184], ["Al", 0.3221, 0.1217, 0.4663], ["Si", 0.8123, 0.3011, 0.1172], ["O", 0.1552, 0.5708, 0.4584], ["Al", 0.8626, 0.6275, 0.4489], ["O", 0.9876, 0.4676, 0.7473], ["O", 0.9393, 0.2688, 0.1369], ["Al", 0.2093, 0.2495, 0.2723], ["O", 0.7027, 0.7261, 0.9073], ["O", 0.3107, 0.7121, 0.802], ["O", 0.4186, 0.887, 0.6825], ["O", 0.2276, 0.1863, 0.7477], ["Si", 0.908, 0.5764, 0.7167], ["Al", 0.3771, 0.625, 0.4043], ["O", 0.3724, 0.9895, 0.471], ["O", 0.5354, 0.6372, 0.4053], ["O", 0.0998, 0.582, 0.2042], ["O", 0.3508, 0.2416, 0.5493], ["Si", 0.6951, 0.4688, 0.8164], ["Al", 0.184, 0.8024, 0.7759], ["O", 0.023, 0.071, 0.8579], ["O", 0.7752, 0.5209, 0.7033], ["O", 0.5003, 0.3698, 0.0998], ["O", 0.0823, 0.1709, 0.3003], ["O", 0.3793, 0.0876, 0.0976], ["O", 0.3138, 0.6245, 0.2716], ["O", 0.0613, 0.7802, 0.1153], ["Al", 0.2797, 0.1759, 0.0271], ["Si", 0.2327, 0.5723, 0.1737], ["O", 0.7488, 0.2629, 0.0072], ["O", 0.9355, 0.137, 0.4759], ["O", 0.162, 0.7132, 0.6489], ["O", 0.7137, 0.1397, 0.41], ["O", 0.6006, 0.4226, 0.5549], ["O", 0.911, 0.6804, 0.7993], ["Si", 0.4741, 0.9658, 0.78], ["Si", 0.6762, 0.136, 0.2814], ["Al", 0.3798, 0.4062, 0.0252], ["Si", 0.1697, 0.7788, 0.0318], ["O", 0.7983, 0.4774, 0.4469], ["Si", 0.7813, 0.557, 0.0497], ["O", 0.1204, 0.7816, 0.906], ["Al", 0.4396, 0.4801, 0.7807], ["O", 0.3729, 0.5389, 0.6601], ["O", 0.3218, 0.1588, 0.3164], ["O", 0.7071, 0.0266, 0.2116], ["O", 0.9132, 0.2786, 0.8362], ["O", 0.8426, 0.9237, 0.437], ["O", 0.89, 0.8807, 0.9812], ["O", 0.8335, 0.9035, 0.7803], ["O", 0.7729, 0.4947, 0.9271], ["O", 0.3454, 0.2792, 0.9432], ["Al", 0.3469, 0.9698, 0.003], ["Al", 0.0773, 0.6696, 0.5352], ["Al", 0.7702, 0.4883, 0.2973], ["Al", 0.9047, 0.9996, 0.8864], ["O", 0.4371, 0.9196, 0.9032], ["O", 0.9154, 0.8193, 0.2453], ["O", 0.1823, 0.9394, 0.7349], ["Al", 0.619, 0.9003, 0.213], ["Si", 0.6293, 0.7484, 0.424], ["O", 0.2458, 0.6578, 0.0483], ["Al", 0.0382, 0.1618, 0.1558], ["O", 0.0569, 0.9412, 0.3812], ["O", 0.4507, 0.1019, 0.7769], ["Al", 0.974, 0.6637, 0.1905], ["O", 0.6279, 0.845, 0.0784], ["O", 0.1721, 0.1334, 0.506], ["O", 0.5431, 0.1876, 0.2646], ["Al", 0.9582, 0.2761, 0.5185], ["Si", 0.148, 0.4337, 0.447], ["O", 0.7933, 0.4426, 0.1455], ["Al", 0.7431, 0.4269, 0.578], ["O", 0.666, 0.6161, 0.0911], ["O", 0.3547, 0.7292, 0.5164], ["Si", 0.7352, 0.998, 0.7454], ["O", 0.9447, 0.6047, 0.5851], ["O", 0.6919, 0.3349, 0.7901], ["O", 0.4897, 0.9545, 0.2547], ["O", 0.3725, 0.507, 0.9116], ["Al", 0.4286, 0.082, 0.239], ["O", 0.7596, 0.0577, 0.6281], ["O", 0.7253, 0.2602, 0.2211], ["O", 0.9811, 0.7402, 0.4387], ["Al", 0.804, 0.0546, 0.4897], ["O", 0.7364, 0.6896, 0.4866], ["O", 0.6123, 0.9504, 0.767], ["Al", 0.7752, 0.2382, 0.8664], ["Al", 0.9572, 0.8922, 0.1164], ["O", 0.1785, 0.2221, 0.1238], ["O", 0.4099, 0.3456, 0.7266], ["O", 0.8735, 0.5984, 0.2961], ["Si", 0.946, 0.8622, 0.3753], ["O", 0.855, 0.3303, 0.6161], ["O", 0.893, 0.6308, 0.0666], ["O", 0.0452, 0.2659, 0.6462], ["O", 0.2122, 0.3779, 0.3407], ["Al", 0.3143, 0.6742, 0.6529]]}, "structure_after_r2scan": {"lattice_angstrom": [[11.841, -0.109, -0.173], [-0.109, 11.63, -0.072], [-0.173, -0.072, 11.761]], "sites_fractional": [["O", 0.2796, 0.4517, 0.1191], ["O", 0.2073, 0.396, 0.5684], ["O", 0.4034, 0.4778, 0.4512], ["O", 0.6228, 0.4423, 0.308], ["Al", 0.5518, 0.4894, 0.4342], ["O", 0.4865, 0.7011, 0.9945], ["Al", 0.1962, 0.2443, 0.611], ["O", 0.7749, 0.0824, 0.8503], ["Al", 0.366, 0.2225, 0.7935], ["O", 0.5742, 0.8418, 0.5032], ["O", 0.6613, 0.7929, 0.3018], ["O", 0.5795, 0.5244, 0.8079], ["Al", 0.8288, 0.7758, 0.8744], ["O", 0.2647, 0.8719, 0.066], ["Al", 0.3575, 0.6599, 0.9438], ["O", 0.2421, 0.0655, 0.935], ["Al", 0.5775, 0.3313, 0.2112], ["Al", 0.3651, 0.4045, 0.5814], ["Al", 0.1577, 0.0599, 0.8079], ["Al", 0.4357, 0.8735, 0.529], ["Si", 0.618, 0.7274, 0.0152], ["O", 0.0183, 0.3808, 0.4419], ["Si", 0.9544, 0.3308, 0.7272], ["Al", 0.0629, 0.0829, 0.4149], ["O", 0.99, 0.0303, 0.111], ["Al", 0.3235, 0.1262, 0.4683], ["Si", 0.8104, 0.2993, 0.1188], ["O", 0.1496, 0.5735, 0.454], ["Al", 0.8657, 0.6254, 0.4521], ["O", 0.9881, 0.4647, 0.7524], ["O", 0.9376, 0.2698, 0.1385], ["Al", 0.2097, 0.2492, 0.2718], ["O", 0.6987, 0.7222, 0.9054], ["O", 0.3087, 0.7184, 0.814], ["O", 0.4153, 0.8645, 0.6798], ["O", 0.224, 0.1885, 0.747], ["Si", 0.9103, 0.5732, 0.7185], ["Al", 0.3778, 0.6264, 0.4046], ["O", 0.386, 0.9989, 0.4773], ["O", 0.5351, 0.6384, 0.4058], ["O", 0.1, 0.5755, 0.201], ["O", 0.3479, 0.2489, 0.5519], ["Si", 0.6965, 0.4647, 0.8144], ["Al", 0.1815, 0.8001, 0.7812], ["O", 0.0195, 0.064, 0.846], ["O", 0.777, 0.5165, 0.7031], ["O", 0.5013, 0.3705, 0.0978], ["O", 0.0827, 0.1696, 0.2975], ["O", 0.378, 0.0933, 0.0974], ["O", 0.3139, 0.6247, 0.271], ["O", 0.0653, 0.781, 0.12], ["Al", 0.2765, 0.1791, 0.0262], ["Si", 0.2317, 0.5692, 0.1724], ["O", 0.7457, 0.2565, 0.0081], ["O", 0.9358, 0.1353, 0.4738], ["O", 0.1721, 0.7182, 0.6486], ["O", 0.7136, 0.1433, 0.416], ["O", 0.602, 0.4201, 0.5524], ["O", 0.9115, 0.678, 0.8027], ["Si", 0.4667, 0.9618, 0.7759], ["Si", 0.6759, 0.1392, 0.2861], ["Al", 0.3808, 0.4082, 0.0234], ["Si", 0.169, 0.7789, 0.0341], ["O", 0.8021, 0.4724, 0.4488], ["Si", 0.7813, 0.5549, 0.0506], ["O", 0.1152, 0.7826, 0.9084], ["Al", 0.4398, 0.4911, 0.7828], ["O", 0.3794, 0.5569, 0.6624], ["O", 0.3225, 0.1593, 0.3172], ["O", 0.7081, 0.0297, 0.2161], ["O", 0.9125, 0.2737, 0.8379], ["O", 0.8426, 0.922, 0.4328], ["O", 0.8902, 0.875, 0.9784], ["O", 0.8242, 0.8961, 0.7782], ["O", 0.7747, 0.4905, 0.9277], ["O", 0.3444, 0.2791, 0.9405], ["Al", 0.3455, 0.973, 0.0011], ["Al", 0.0817, 0.6715, 0.5382], ["Al", 0.7715, 0.485, 0.2995], ["Al", 0.9027, 0.995, 0.885], ["O", 0.4355, 0.9242, 0.9019], ["O", 0.9159, 0.8144, 0.2436], ["O", 0.188, 0.9374, 0.7362], ["Al", 0.6198, 0.9019, 0.2122], ["Si", 0.632, 0.7486, 0.4242], ["O", 0.2432, 0.6567, 0.0501], ["Al", 0.0361, 0.1626, 0.1529], ["O", 0.0567, 0.9409, 0.3785], ["O", 0.4371, 0.097, 0.7637], ["Al", 0.9768, 0.6594, 0.1938], ["O", 0.6394, 0.8475, 0.078], ["O", 0.1737, 0.1331, 0.5047], ["O", 0.5442, 0.1903, 0.2662], ["Al", 0.9552, 0.2767, 0.5183], ["Si", 0.145, 0.4351, 0.4452], ["O", 0.7904, 0.4416, 0.1461], ["Al", 0.7436, 0.4217, 0.5764], ["O", 0.6679, 0.6146, 0.0897], ["O", 0.3566, 0.7355, 0.5092], ["Si", 0.7301, 0.9932, 0.7425], ["O", 0.9492, 0.6039, 0.5892], ["O", 0.6913, 0.3288, 0.7881], ["O", 0.4902, 0.9554, 0.2489], ["O", 0.3754, 0.5115, 0.9141], ["Al", 0.428, 0.0836, 0.2396], ["O", 0.7606, 0.052, 0.6271], ["O", 0.7269, 0.2627, 0.2252], ["O", 0.981, 0.7415, 0.4438], ["Al", 0.8048, 0.0524, 0.4898], ["O", 0.7393, 0.687, 0.4841], ["O", 0.6034, 0.9528, 0.7583], ["Al", 0.7746, 0.2344, 0.8674], ["Al", 0.9572, 0.8876, 0.1152], ["O", 0.1762, 0.2224, 0.122], ["O", 0.4051, 0.3543, 0.729], ["O", 0.8778, 0.5941, 0.2994], ["Si", 0.9455, 0.8603, 0.3747], ["O", 0.8539, 0.3252, 0.6168], ["O", 0.8936, 0.6297, 0.0689], ["O", 0.0445, 0.2664, 0.6464], ["O", 0.2102, 0.3794, 0.3408], ["Al", 0.3329, 0.7031, 0.6595]]}, "run_times": ["r²SCAN and HSE06 on the channel's crystal in our DFT code (8 atoms): 44 s on 16 vCPUs (Intel Xeon).", "melt and quench of the insulator on the channel with PET-MAD, 10 runs (255 atoms): 656 to 3,814 s each on 16 vCPUs (AMD EPYC, Intel Xeon).", "r²SCAN relaxation of the stack in our DFT code, 10 runs (255 atoms): 214 to 877 s each on 16 vCPUs (AMD EPYC, Intel Xeon).", "melt, quench and vibrations of the glass with PET-MAD, on its energy's gradient, 6 runs (122 atoms): 3,114 to 6,176 s each on 4 vCPUs (AMD EPYC, Intel Xeon).", "r²SCAN relaxation of the glass in our DFT code, 6 runs (122 atoms): 150 to 490 s each on 16 vCPUs (AMD EPYC, Intel Xeon).", "levels of the glass in our DFT code, once with HSE06 and twice with dielectric-dependent PBE0, 6 runs (122 atoms): 171 to 415 s each on 16 vCPUs (AMD EPYC, Intel Xeon)."]}